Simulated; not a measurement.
{"formula": "V4WIr5", "space_group": "P4/mmm", "property": "orbital make-up of the electronic states", "method": {"name": "r²SCAN, with Löwdin's projections of the states", "program": "our DFT code", "known_error": "In our tests on 61 crystals, our DFT code and VASP agreed within 0.05 eV on a centre and 1 point on a share nine times in ten, but another choice of orbitals often changes a share by 10 to 60% of itself, and typically moves a centre by 0.1 eV, or by 0.3 for an early metal's d and 0.7 for a metal's p."}, "notes": ["Our DFT code projects the states on free atoms' orbitals, made orthogonal by Löwdin's method, and our own script averages over energy, so counts and shares are approximate.", "A shell's centre is the mean energy of the middle 80% of its filled states, over all its element's atoms, and its marks are the means around their 10% and 90% points. Its count includes its share of the bonds, so a formally empty shell has one too.", "Energies are from the Fermi level, and states are counted down to −12 eV, or −17 for V 3d and W 5d. A shell may have gaps between its marks, so its centre is a mean and needn't be a level. Weight in a distant band can pull a mark far out, and the centre too.", "Densities of states are of both spins, and are converged to about 5%, except beside narrow peaks and in dips. Those at the Fermi level are averaged over about 0.1 eV, so beside a steep edge they take in its tail.", "The rest of the states lies in shells that aren't named, such as most elements' outer s, or in no orbital, as between the atoms. Most metals' empty p shells aren't projected on, so their neighbours' counts and shares take in part of that weight.", "These states are calculated without spin–orbit coupling, which would split Ir 5d and W 5d."], "caution": "The crystal's structure or ground state is in some doubt; see the notes after the results.", "values": {"filled_shells": {"V 3d": {"electrons_per_atom": 3.8, "centre_eV": -2.21, "lower_mark_eV": -5.2, "upper_mark_eV": -0.3}, "W 5d": {"electrons_per_atom": 4.9, "centre_eV": -3.33, "lower_mark_eV": -6.3, "upper_mark_eV": -0.7}, "Ir 5d": {"electrons_per_atom": 7.9, "centre_eV": -3.6, "lower_mark_eV": -5.7, "upper_mark_eV": -1.2}}, "states_at_the_fermi_level_per_eV_per_atom": 0.83, "mean_states_per_eV_per_atom_in_ranges_from_the_fermi_level": {"−1.5 to 0 eV": 0.95, "−0.3 to 0 eV": 0.9, "0 to 0.3 eV": 0.76, "0 to 1.5 eV": 0.96}, "shares_at_the_fermi_level_percent": {"V 3d": 61, "Ir 5d": 23, "W 5d": 7, "the rest": 8}, "states_at_the_fermi_level_per_eV_per_atom_of_its_element": {"V 3d": 1.26, "W 5d": 0.62, "Ir 5d": 0.39}}, "structure": {"cell": {"a": 2.752, "c": 18.408}, "sites": [["V", "2g", 0, 0, 0.2048], ["V", "2g", 0, 0, 0.4016], ["W", "1a", 0, 0, 0], ["Ir", "1d", 0.5, 0.5, 0.5], ["Ir", "2h", 0.5, 0.5, 0.1057], ["Ir", "2h", 0.5, 0.5, 0.3042]], "relaxed_in": "r²SCAN", "starting_structure": "a calculated one from the Alexandria database"}, "ground_state": {"method": "r²SCAN", "program": "our DFT code", "energy_above_hull_meV_per_atom": 44, "magnetic_order": "ferromagnetic", "kind_of_order_is_decided_in_this_method": false}, "notes_on_the_results": {"notes": ["Within 1.5 eV of the Fermi level the density of states, per eV and atom and averaged over about 0.1 eV, is highest (1.39) at +1.20 eV. Within 1.5 eV of the Fermi level it is lowest (0.71) at +0.45 eV.", "The remaining notes are on the crystal's structure and ground state.", "The magnetic order is undecided, since the lowest states are too close to rank with confidence. DFT often gives a metal weak moments that the real one lacks, so this one's may not be real."]}, "run_times": {"this_property": ["Our DFT code, r²SCAN single point with density of states, 3 runs (10 atoms, 2,304-point k-mesh for the density of states, spin-polarised): from 54 s (507 k-points) to 1.8 min (1,083 k-points) on 16 vCPUs (AMD EPYC), summing to 4.1 min."]}}